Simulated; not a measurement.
{"formula": "MnPd5Ag2", "space_group": "I4/mmm", "property": "relaxed structure and formation energy", "method": {"name": "r²SCAN", "program": "dft", "known_error": "On magnetic metals in our tests, it missed measured formation enthalpies by 0.08 eV per atom and volumes by 2% on average. Its competing phases and elements may have used any of our builds. Put on one zero, their energies agreed within 0.13 meV per atom in nine of ten, but about one magnetic run in fifty ended in another state."}, "notes": ["A learned potential took the relaxation's first steps, and DFT finished it. No distortion of lower symmetry was looked for, except any that an order of spins or orbitals brings, so the crystal may be unstable against one.", "The hull is built from a list of measured and predicted phases of these elements, in the same method. Most of those were relaxed by a learned potential and then loosely by DFT, which in a few left the potential's cell as it was.", "In our tests the cohesive energies of 22 transition metals missed by 0.4 eV per atom on average, and a compound carries its elements' errors in proportion.", "The states at the Fermi level are averaged over about 0.1 eV.", "A label such as Pd1 counts that element's sites, in the structure's order.", "The formation energy is relative to antiferromagnetic δ-Mn (lower in r²SCAN than its usual form), fcc Pd (ferromagnetic in r²SCAN, unlike the real metal; the moments lower that metal by about 10 meV per Pd atom) and fcc Ag.", "Our list of phases has no other structure of this formula, so none was compared.", "r²SCAN can give a metal moments that are too large, or that the real one lacks, and can choose the wrong order."], "caution": "Some of these results are doubtful; see the notes after them.", "values": {"formation_energy_eV_per_atom": -0.212, "energy_above_hull_meV_per_atom": 8, "cohesive_energy_eV_per_atom": 3.9, "band_gap_eV": 0.0, "states_at_fermi_level_per_eV_per_atom": 0.71, "unenhanced_sommerfeld_coefficient_mJ_per_K2_per_mol_of_atoms": 1.67, "density_g_per_cm3": 10.79, "volume_Å3_per_atom": 15.45, "magnetic_order": "ferromagnetic", "kind_of_order_is_decided_in_this_method": false, "net_moment_μB_per_formula_unit": 5.11, "dimensions_of_bonding": 3, "is_polar": false, "nearest_neighbours_Å": {"Mn–Pd": 2.74, "Pd–Pd": 2.74, "Ag–Ag": 2.8}, "neighbours": {"Mn": "12 Pd (8 at 2.74 and 4 at 2.80 Å) [cuboctahedron]", "Pd1": "8 Pd at 2.74 Å and 4 Mn at 2.80 Å [cuboctahedron]", "Pd2": "2 Mn at 2.74 Å, 6 Pd (2 at 2.74 and 4 at 2.80 Å) and 4 Ag at 2.85 Å [cuboctahedron]", "Ag": "4 Ag at 2.80 Å and 8 Pd at 2.85 Å [cuboctahedron]"}, "shortest_distances_of_other_pairs_Å": {"Mn–Mn": 3.95, "Mn–Ag": 3.95}, "lowest_mixture_of_other_formulas": [{"formula": "PdAg", "space_group": "R-3m", "share_of_atoms": 0.5, "formation_energy_eV_per_atom": -0.076, "structure_is_from": "the Materials Project"}, {"formula": "MnPd3", "space_group": "I4/mmm", "share_of_atoms": 0.5, "formation_energy_eV_per_atom": -0.364, "structure_is_from": "the Materials Project"}], "energy_above_that_mixture_meV_per_atom": 8}, "structure": {"cell": {"a": 3.954, "c": 15.808}, "sites": [["Mn", "2a", 0, 0, 0], ["Pd", "2b", 0, 0, 0.5], ["Pd", "8g", 0, 0.5, 0.1202], ["Ag", "4e", 0, 0, 0.2502]], "relaxed_in": "r²SCAN", "before_relaxation": {"source": "a calculated one from the Alexandria database", "space_group": "I4/mmm", "cell": {"a": 3.979, "c": 15.979}, "sites": [["Mn", "2a", 0, 0, 0], ["Pd", "2b", 0, 0, 0.5], ["Pd", "8g", 0, 0.5, 0.1194], ["Ag", "4e", 0, 0, 0.2501]]}}, "notes_on_the_results": {"notes": ["The magnetic order is undecided, since the lowest states are too close to rank with confidence."]}, "run_times": {"relaxation_and_ground_state": ["The learned potential PET-OMat, first guess at the structure, which DFT may not use (8 atoms): 7 s on 4 vCPUs (Intel Xeon).", "r²SCAN single point, 5 runs (8 atoms, spin-polarised): from 7 s (64 k-points) to 35 s (800 k-points) on 4 vCPUs (AMD EPYC), summing to 81 s.", "r²SCAN single point, 7 runs (spin-polarised): from 10 s (16 atoms, 196 k-points, light settings) to 2.3 min (32 atoms, 400 k-points) on 16 vCPUs (AMD EPYC), summing to 4.9 min.", "r²SCAN relaxation, 3 runs (spin-polarised): from 15 s (8 atoms, 400 k-points, 6 steps) to 3.9 min (32 atoms, 400 k-points, 4 steps) on 16 vCPUs (AMD EPYC), summing to 4.8 min.", "r²SCAN single point with band energies (8 atoms, 1,600 k-points, bands at 172 k-points, spin-polarised): 25 s on 16 vCPUs (AMD EPYC).", "Together these used 2.8 vCPU-hours."]}}